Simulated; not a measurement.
{"step": "SiH4* + Br* → SiH3* + HBr*", "covered_by": "Br*, 10 in the cell, or 6.5 a nm²", "face": "NbSi₂(10-12)", "about": "Part of a network of reactions for the thermal atomic layer deposition of NbSi2 on itself. The slab was cut from the crystal at rev-vdW-DF2's lattice (a = 4.810, c = 6.607 Å), and is 7.6 Å thick, with its lowest 52% of atoms held and Si outermost. In rev-vdW-DF2 it had the lowest surface energy, by only 1 to 3%, of 24 endings of 6 low-index faces that aren't polar, each in its smallest cell, at chemical potentials midway between those of the film's equilibria with its two neighbouring solids. In rev-vdW-DF2's tests of this slab with Cl, CO and an adatom, a finer k-mesh than the energies' moved an energy of adsorption by up to 0.006 eV (0.5%), a wider cell (where the site was the same) by 0.01 eV (1.0%), and more held layers by 0.03 eV (2.5%), where the percentages are of those energies' mean size.", "method": "Plane-wave PAW DFT in our DFT code. rev-vdW-DF2 made the structures and vibrations, from starts that learned potentials proposed, and r²SCAN+rVV10, optB88-vdW and RPBE are single points on those structures. optB88-vdW is close kin to rev-vdW-DF2, so their agreement shows little. RPBE has no dispersion, so it binds large fragments too weakly, to the slab and to each other. A star marks what is adsorbed. Energies are electronic, with no zero-point energy unless they say so. PET-MAD ran with D3 dispersion. The slab is Nb27Si60, with its lowest 45 atoms held, in a cell of 1.53 nm² by 25 Å, with a dipole correction. Its k-mesh is 2×2 shifted for structures and 3×3 shifted for energies, which are extrapolated from a Gaussian smearing of 0.2 eV. Each energy had a search for lower electronic states. rev-vdW-DF2's also tested for a magnet, and the other methods have spin only where it found one. In a bond or a structure the slab's atoms are marked (s) and the layer's (l), and z is from the slab's highest atom under the layer alone. Atoms count as bonded within 1.22 times the sum of their covalent radii plus 0.1 Å, and hollows of different stacking aren't told apart. Wavenumbers are with the slab held still, so by the reduced mass the stretch of a bond to one of its atoms is too low, by up to about half where that atom is much the lighter. The layer is held still too, so the stretch of a heavy atom's bond to one of its light atoms can be several times too low. The layer's copies are spectators, and whatever the equation names is added to them. Every structure has that same count, which stay whole on the slab but are arranged anew, and its energy is taken against the layer alone, as its own search arranged it, which needn't be the lowest way. What is added can squeeze the spectators into the rest of a small cell, which can cost more than on a wide face at this coverage. Only a metal atom that is added, bare or in a complex, may bond to spectators, and not if one of its ligands is their like. Any other bond to one counts as another species, and so as another step. Whether such a layer would form, or last at a process's temperature, isn't tested here. Each reactant and product is at its lowest found, in a cell of its own with the whole layer. But SiH4* was sought by landing the free molecule, so a lower form may lie behind a barrier. A path may pass through such a form, and the values still count from the given one.", "the_layer_alone_in_rev-vdW-DF2": {"copies_by_their_bonds": {"Br to 1 Nb and 1 Si": 6, "Br to 1 Si": 3, "Br to 1 Nb and 2 Si": 1}, "it_rebuilds_the_face": "It moves atoms of the slab by up to about 1.2 Å."}, "search": "The learned potential PET-MAD began 36 scans and 80 guesses with the bonds half made, tried tops in 144 further arrangements of the spectators, and refined the lowest. DFT tried 1 of its lowest paths, and a lower one may exist. Moves between sites, of the spectators too, are taken to be faster than the step.", "known_errors": ["Against 15 barriers of small molecules on Ru, Rh, Ir and NiAl, derived from measurements (three are those of functionals that match molecular beams, one of them RPBE), the mean absolute error was 0.41 eV (46% of the mean size) in rev-vdW-DF2, 0.50 (55%) in r²SCAN+rVV10, 0.35 (39%) in optB88-vdW and 0.16 (18%) in RPBE. On average rev-vdW-DF2 put the 7 from the gas 0.56 eV (77%) too low, the 5 splittings on the surface 0.29 eV (31%) too low and the 3 recombinations 0.28 eV (22%) too high. In rev-vdW-DF2, 29 differences between them of over 0.2 eV (0.87 on average) were 58% off, and 86% had the right sign. So rev-vdW-DF2 missed our pass mark (0.2 eV and 25%, with differences under 50% off and 85% right in sign). RPBE met it. Trends between faces are barely tested. No measured case had a halogen, a precursor or a large ligand, or was on Mo or a silicide.", "That check is of clean faces. Among spectators only two values were checked, water's binding among O on Ru and CO's barrier to burning among O on Rh (with 0.44 of a layer, against the measured 0.5), and the mean absolute error was 0.18 eV (20% of the mean size) in rev-vdW-DF2, 0.33 (37%) in r²SCAN+rVV10, 0.18 (21%) in optB88-vdW and 0.27 (30%) in RPBE. These are too few for a pass.", "A lower arrangement may exist. A fragment that is no step's reactant has seldom had such a start.", "Of 161 random states and tops on covered faces, a search twice as long from another seed found one lower by over 0.1 eV for 29 (18%), by 1.12 eV at most, and only a higher one for 25. It found one for 1 of the 2 that had none.", "In 14 random cases with no spin in the narrower cells, VASP's r²SCAN+rVV10 gave the saddles' heights over their two ends within 0.008 eV of this program's on average (1.0% of their mean size), and 0.04 eV at worst."], "outcome": "The top is a saddle that was converged on DFT's forces, with a negative curvature along its mode. DFT relaxations from its two sides gave the structures before and after it. Those could stop at 0.05 eV/Å, so either may be a shelf and no true minimum.", "top_above_the_reactants_eV": {"covered": {"rev-vdW-DF2": 2.07, "r²SCAN+rVV10": 2.13, "optB88-vdW": 2.2, "RPBE": 2.63, "range": "0.56 eV, 25% of their mean size (0.13 eV without RPBE)"}}, "top_above_the_products_eV": {"covered": {"rev-vdW-DF2": 1.65, "r²SCAN+rVV10": 1.67, "optB88-vdW": 1.54, "RPBE": 2.13, "range": "0.59 eV, 34% of their mean size (0.13 eV without RPBE)"}}, "reaction_energy_eV": {"covered": {"rev-vdW-DF2": 0.42, "r²SCAN+rVV10": 0.47, "optB88-vdW": 0.66, "RPBE": 0.49, "range": "0.24 eV, 47% of their mean size (0.24 eV without RPBE)", "signs": "agree"}, "clean": {"rev-vdW-DF2": 1.25, "r²SCAN+rVV10": 1.33, "optB88-vdW": 1.13, "RPBE": 0.99}}, "rates": {"about": "By transition-state theory, at kT/h over the highest in free energy of the top and the two sides, with no tunnelling, diffusion or count of equivalent paths. Where two fragments meet, a constant is per site, and is to be multiplied by both coverages. The adsorbate's atoms vibrate harmonically on a rigid slab, with imaginary modes and those under 50 cm⁻¹ raised to that, which understates the entropy of what is loosely bound. They leave out the layer's own vibrations and the entropy of its arrangements.", "°C": [200, 300, 400], "forward": {"rev-vdW-DF2_zero_point_change_to_the_top_eV": -0.11, "rev-vdW-DF2_prefactor_over_the_top_at_300_°C_per_s": "2.4e+11", "log10_rate_constant_per_s": {"rev-vdW-DF2": [-9.5, -5.9, -3.3], "r²SCAN+rVV10": [-10.2, -6.4, -3.7], "optB88-vdW": [-10.9, -7.0, -4.2], "RPBE": [-15.4, -10.7, -7.4], "range": [5.9, 4.8, 4.1], "range_without_RPBE": [1.4, 1.1, 0.9]}}, "backward": {"rev-vdW-DF2_zero_point_change_to_the_top_eV": -0.07, "rev-vdW-DF2_prefactor_over_the_top_at_300_°C_per_s": "3.4e+12", "log10_rate_constant_per_s": {"rev-vdW-DF2": [-4.3, -1.3, 0.8], "r²SCAN+rVV10": [-4.5, -1.5, 0.6], "optB88-vdW": [-3.2, -0.4, 1.6], "RPBE": [-9.5, -5.6, -2.9], "range": [6.3, 5.2, 4.5], "range_without_RPBE": [1.3, 1.1, 1.0]}}}, "in_rev-vdW-DF2": {"apart": {"SiH4*": "it lies clear of the slab", "Br*": "Br to 1 Nb and 1 Si", "HBr*": "it lies clear of the slab", "SiH3*": "Si to 2 Nb and 1 Si; H to 1 Nb"}, "along_the_path": {"before": {"eV_against_the_top_on_the_structures_mesh": -1.13, "parting_Si1–H4_Å": 1.5, "forming_H4–Br6_Å": 3.36, "bonded": "Br to 1 Si"}, "top": {"eV_against_the_top_on_the_structures_mesh": 0.0, "parting_Si1–H4_Å": 1.99, "forming_H4–Br6_Å": 1.73, "bonded": "Si to 1 Si; Br to 1 Si"}, "after": {"eV_against_the_top_on_the_structures_mesh": -0.66, "parting_Si1–H4_Å": 3.35, "forming_H4–Br6_Å": 1.44, "bonded": "Si to 1 Si"}}, "at_the_top": {"bonds_to_the_slab_Å": {"Si1–Si(s)": [2.48], "Br6–Si(s)": [2.61]}, "own_bonds_Å": {"Si1–H2": 1.49, "Si1–H3": 1.49, "Si1–H5": 1.49, "H4–Br6": 1.73}, "bader_charge_e": -0.18, "bader_charges_e": {"Si1": 2.05, "H2": -0.63, "H3": -0.63, "H4": -0.02, "H5": -0.63, "Br6": -0.31}, "work_function_eV": {"the_layer_alone": 4.99, "with_it": 5.0}, "wavenumbers_cm-1": "485i 47 84 108 117 181 210 307 344 464 639 745 830 897 926 2143 2168 2183", "to_the_nearest_spectators_Å": ["H3–Br(l) 2.82", "H5–Br(l) 3.13", "Br6–Br(l) 3.26"], "structure_Å": "Si1 0.00 0.00 2.13; H2 0.19 1.11 3.11; H3 -1.41 -0.46 2.18; H4 1.55 0.87 1.24; H5 0.92 -1.14 2.42; Br6 3.10 1.22 1.94; Si(s) 0.30 0.76 -0.21; Si(s) 3.67 1.01 -0.60; Br(l) -2.19 -3.17 2.05; Br(l) 1.54 -3.81 0.92; Br(l) 6.35 0.91 1.88"}}, "notes": ["SiH4* is bound differently on the clean face (Si to 2 Nb and 1 Si; H to 1 Nb (×2)), so the two faces' values are of unlike states.", "The clean face's top is no saddle."], "doubts": ["Some of these results are doubtful; see the notes after them."], "notes_on_the_results": {"doubts": ["SiH4*, with the layer, moves an atom of the slab by about 1.21 Å, so it doesn't simply lie on the face as that was cut.", "In rev-vdW-DF2 1 of 2 starts of SiH4* on the clean face didn't stay as they were. The lowest of those became SiH3* + H*, 0.02 eV below the given state, which may be short-lived.", "Br*, with the layer, moves an atom of the slab by about 1.21 Å, so it doesn't simply lie on the face as that was cut.", "HBr*, with the layer, moves an atom of the slab by about 1.21 Å, so it doesn't simply lie on the face as that was cut.", "SiH3*, with the layer, moves an atom of the slab by about 1.22 Å, so it doesn't simply lie on the face as that was cut.", "The top, with the layer, moves an atom of the slab by about 1.34 Å, so it doesn't simply lie on the face as that was cut.", "The clean face's top moves an atom of the slab by 0.86 Å, so it doesn't simply lie on the face as that was cut."]}, "run_times": ["a search for a fragment's layers with the learned potential PET-MAD (109 atoms): 3,248 s on 16 vCPUs (AMD EPYC).", "anneals by molecular dynamics, and relaxations with a learned potential, and not DFT (97 atoms): 101 s on one shared H100.", "relaxations with a learned potential, and not DFT (97 atoms): 2 s on one shared H100.", "rev-vdW-DF2 relaxation of a slab in our DFT code, 5 runs (97 atoms): 84 to 319 s each on 16 vCPUs (AMD EPYC, Intel Xeon).", "rev-vdW-DF2 single point on a slab in our DFT code, with a search for lower electronic states, 3 runs (97 to 103 atoms): 35 to 395 s each on 16 vCPUs (AMD EPYC).", "a search for a fragment's poses with the learned potential PET-MAD (92 atoms): 183 s on 16 vCPUs (AMD EPYC).", "a search for a step's saddles with the learned potential PET-MAD, 2 runs (93 to 103 atoms): 1,437 to 5,727 s each on 16 vCPUs (AMD EPYC).", "a search for a fragment's poses among spectators with the learned potential PET-MAD (102 atoms): 858 s on 16 vCPUs (AMD EPYC).", "rev-vdW-DF2 search for a saddle and its ends in our DFT code, with the learned potential PET-MAD choosing the steps (103 atoms): 610 s on 16 vCPUs (AMD EPYC).", "r²SCAN+rVV10 single point on a slab in our DFT code, with a search for lower electronic states, 2 runs (97 to 103 atoms): 182 to 240 s each on 16 vCPUs (AMD EPYC, Intel Xeon).", "optB88-vdW single point on a slab in our DFT code, with a search for lower electronic states, 2 runs (97 to 103 atoms): 50 to 111 s each on 16 vCPUs (AMD EPYC, Intel Xeon).", "RPBE single point on a slab in our DFT code, with a search for lower electronic states, 2 runs (97 to 103 atoms): 42 to 58 s each on 16 vCPUs (AMD EPYC).", "rev-vdW-DF2 force constants of an adsorbate by finite differences in our DFT code (103 atoms): 656 s on 16 vCPUs (AMD EPYC)."]}